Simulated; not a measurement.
{"formula": "Ca2Sb2O7", "space_group": "Fd-3m", "property": "refractive index and optical absorption", "method": {"name": "r²SCAN by independent particles, moved to HSE06's gap, without excitons, local fields, phonons or spin–orbit coupling", "program": "dft", "known_error": "In our tests on 54 crystals with direct gaps over 1.2 eV, it missed the refractive index measured below the gap by 3% on average, while Abbe numbers were about a quarter too high, and absorption near the edge was often only half the measured."}, "notes": ["The onsets share the error of HSE06's gap. In our tests on 31 oxides and halides of Zn, Cd, Ga, In, Ge, Sn or Sb, HSE06's gap was nearly always narrower than the measured one, by 0.55 eV on average."], "caution": "Some of these results are doubtful; see the notes after them.", "structure": {"origin_choice": 2, "cell": {"a": 10.344}, "sites": [["Ca", "16c", 0, 0, 0], ["Sb", "16d", 0.5, 0.5, 0.5], ["O", "8a", 0.125, 0.125, 0.125], ["O", "48f", 0.4271, 0.125, 0.125]], "relaxed_in": "r²SCAN", "starting_structure": "a calculated one from the Materials Project"}, "values": {"refractive_index_at_long_wavelengths": 1.9, "electronic_permittivity": 3.63, "refractive_index_at_589_nm": 1.91, "abbe_number": null, "onset_of_direct_absorption_at_1_per_μm_eV": 1.5, "onset_above_band_gap_eV": 0.06, "onset_of_direct_absorption_at_10_per_μm_eV": 5.26, "direct_absorption_at_589_nm_per_μm": 1.1, "efficiency_of_an_ideal_solar_cell_0.5_μm_thick_by_direct_absorption_percent": 21.3}, "ground_state": {"method": "r²SCAN", "program": "dft", "energy_above_hull_meV_per_atom": 27, "magnetic_order": "none"}, "notes_on_the_results": {"notes": ["Every transition is moved up by 0.88 eV, which makes the least direct gap 1.44 eV, as in HSE06. That is also its band gap.", "The transition across r²SCAN's least direct gap, at Γ, is weak: its Kane energy 2|p|²/m is 0.27 eV, as a mean over polarisations. That is summed over the 3 transitions within about 0.03 eV of the lowest. No transition at that point up to 3.0 eV higher has a mean Kane energy of 1 eV.", "Up to 8 eV, the mean ε₂, smoothed, has peaks of 0.28 at 1.7 eV and 4.5 at 7.8 eV.", "Light of 589 nm lies above the direct gap, so the index there is the real part of a complex one, which we haven't tested and which can change fast with the wavelength. The index rises by 0.0066 from 656 to 486 nm, for an Abbe number of 138.7, which doesn't count, since the crystal absorbs at or near those wavelengths.", "Sunlight (AM1.5G) offers 31.1 mA/cm² above the band gap of 1.44 eV, of which a film 500 nm thick on a mirror, with no reflection at its front, absorbs 20.4. With only the radiative loss of a perfect absorber with that gap, a film's efficiency would be 21.3%. That is as uncertain as the absorption near the edge.", "The shift exceeds the gap that it corrects, so the strength of the absorption near the edge is uncertain. If p, d or f levels of Sb form a band edge, spin–orbit coupling mixes them, which can brighten a weak or forbidden transition, though not one that parity forbids.", "The remaining notes are on the crystal's structure and ground state.", "The crystal lies 27 meV per atom above another structure of this formula, one from the Materials Project in space group Imma.", "At its size, the gap in r²SCAN is typically 20 to 40% too narrow, by our tests, and can be under half the real one."]}, "run_times": {"this_property": ["HSE06 single point (22 atoms, 4×4×4 k-mesh): 16 s on 16 vCPUs (AMD EPYC).", "r²SCAN single point with independent-particle optics, 2 runs (22 atoms, 5×5×5 k-mesh): 13 s (1 k-point for the optics, 48 empty bands) and 2.5 min (82 empty bands) on 4 vCPUs (AMD EPYC).", "Together these used 15 vCPU-minutes."]}}